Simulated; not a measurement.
{"formula": "MgAu3", "space_group": "Cmcm", "property": "orbital make-up of the electronic states", "method": {"name": "r²SCAN, with Löwdin's projections of the states", "program": "our DFT code", "known_error": "In our tests on 61 crystals, our DFT code and VASP agreed within 0.05 eV on a centre and 1 point on a share nine times in ten, but another choice of orbitals often changes a share by 10 to 60% of itself, and typically moves a centre by 0.1 eV, or by 0.3 for an early metal's d and 0.7 for a metal's p."}, "notes": ["Our DFT code projects the states on free atoms' orbitals, made orthogonal by Löwdin's method, and our own script averages over energy, so counts and shares are approximate.", "A shell's centre is the mean energy of the middle 80% of its filled states, over all its element's atoms, and its marks are the means around their 10% and 90% points. Its count includes its share of the bonds, so a formally empty shell has one too.", "Energies are from the Fermi level, and states are counted down to −12 eV. A shell may have gaps between its marks, so its centre is a mean and needn't be a level. Weight in a distant band can pull a mark far out, and the centre too.", "Densities of states are of both spins, and are converged to about 5%, except beside narrow peaks and in dips. Those at the Fermi level are averaged over about 0.1 eV, so beside a steep edge they take in its tail.", "These states are calculated without spin–orbit coupling, which would split Au 5d."], "caution": "Some of these results are doubtful; see the notes after them.", "structure": {"cell": {"a": 5.793, "b": 20.076, "c": 9.493}, "sites": [["Mg", "4c", 0, 0.0404, 0.25], ["Mg", "4c", 0, 0.7934, 0.25], ["Mg", "8f", 0, 0.3762, 0.0011], ["Au", "4c", 0, 0.2917, 0.25], ["Au", "4c", 0, 0.5442, 0.25], ["Au", "8d", 0.25, 0.25, 0], ["Au", "8e", 0.2482, 0, 0], ["Au", "8f", 0, 0.1259, 0.0016], ["Au", "8g", 0.2524, 0.1667, 0.25], ["Au", "8g", 0.25, 0.4163, 0.25]], "relaxed_in": "r²SCAN", "starting_structure": "a measured one from the Crystallography Open Database"}, "values": {"filled_shells": {"Au 5d": {"electrons_per_atom": 9.8, "centre_eV": -4.77, "lower_mark_eV": -6.5, "upper_mark_eV": -2.9}}, "states_at_the_fermi_level_per_eV_per_atom": 0.24, "mean_states_per_eV_per_atom_in_ranges_from_the_fermi_level": {"−1.5 to 0 eV": 0.26, "−0.3 to 0 eV": 0.25, "0 to 0.3 eV": 0.25, "0 to 1.5 eV": 0.26}, "shares_at_the_fermi_level_percent": {"Au 5d": 19, "the rest": 81}, "states_at_the_fermi_level_per_eV_per_atom_of_its_element": {"Au 5d": 0.061}}, "ground_state": {"method": "r²SCAN", "program": "our DFT code", "energy_above_hull_meV_per_atom": 0, "magnetic_order": "none"}, "notes_on_the_results": {"notes": ["Within 1.5 eV of the Fermi level the density of states, per eV and atom and averaged over about 0.1 eV, is highest (0.29) at +0.60 eV. Within 1.5 eV of the Fermi level it is lowest (0.24) at +1.40 eV.", "The rest of the states lies in shells that aren't named, such as most elements' outer s, or in no orbital, as between the atoms. At the Fermi level it is so large that the named shells are a poor description. Most metals' empty p shells aren't projected on, so their neighbours' counts and shares take in part of that weight."]}, "run_times": {"this_property": ["Our DFT code, r²SCAN single point with density of states (32 atoms, 196 k-points, 1,008-point k-mesh for the density of states): 3.8 min on 16 vCPUs (AMD EPYC)."]}}